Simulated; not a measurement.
{"film": "amorphous In–Ga–Zn oxide (In:Ga:Zn = 2:3:1)", "defect": "one added H", "method": "Plane-wave PAW DFT in VASP 6.6.1, with the potentials In_d, Ga_d_GW, Zn, O and H, at 450 eV, in a periodic amorphous cell of about 72 metal atoms, made self-consistent at the one k-point (¼, ¼, ¼). Each run begins with a rough one in PBEsol, which in a charged cell gives a BRMIX warning, as it starts from neutral atoms. Every run is a single point at a structure that r²SCAN relaxed in our DFT code, in a cell that a learned potential had quenched. A defect's structure is a minimum from a search about one site. It needn't be the lowest there, nor its charge the stable one. The cell has one defect for about 100 O, and a uniform background cancels any charge. Its O are matched to the perfect film's by the least movement, which also names any vacant site, and a distance from the defect is from the nearest of that site and its H. r²SCAN and LAK are meta-GGAs, and HSE06 is a screened hybrid. A quadrupole coupling, as NMR sees it, is C_Q = eQV_zz/h, where V_zz is the largest principal value in size of the electric field gradient at the nucleus, with the atoms at rest and no spin. η is that tensor's asymmetry, from 0 to 1, and near 1 the sign of C_Q means little. Q is 2.85783 for ²H, −25.58 for ¹⁷O, 772 for ¹¹⁵In, 107 for ⁷¹Ga and 122 for ⁶⁷Zn, in mb (Pyykkö, Mol. Phys. 116, 1328, 2018), the last good to 8%. The cores are frozen, so their polarisation is left out. The atoms described are any H, any hydroxyl's O, the nearest metal to any H on metal and, where electrons are trapped, the nearby metal or pair of metals whose spheres gain most s electrons in r²SCAN. Beside an H, those must also match the metals that hold the electrons in our DFT code. If that leaves no O or no metal, the most changed one is added, which is that within 4 Å whose 1s level the defect moves most, up or down. In, Ga and Zn count as bonded to O within 2.65, 2.35 and 2.5 Å, and to H within 2.45, 2.2 and 2.25, and H to O within 1.3.", "film's_making": "The film is modelled by 8 cubic, periodic and stoichiometric cells of 174 atoms, with no surface and no hydrogen of their own. A learned potential cooled each from a melt, at 10 K/ps from 1,900 to 700 K, at no pressure. r²SCAN relaxed the cells to zero pressure, though a cube keeps a shear stress of about 1 GPa, and aged them: it put a vacancy (neutral, and +2) or a proton at each O, or a hydride beside each metal atom, relaxed, undid that and relaxed again, and kept any form that was over 0.04 eV lower with no O–O or metal–metal bond. A wider search can still find lower ones. A sputtered or ALD film isn't made so, and its structure may differ.", "known_errors": "Against PySCF's r²SCAN with all electrons in 11 small molecules, the gradients at In, Ga and Zn were on average 10 to 12% too small with the usual potentials, and 2 to 4% with semicore ones, which free the next s and p shells. With either they were about 4% too small at O, and 3% too large at H. In four cells of amorphous InGaZnO₄, semicore potentials raised In's by 10%, Ga's by 9% and Zn's by 4%. No value here is corrected for that. In five defects' cells with the usual potentials, a cutoff of 600 eV or four k-points moved an element's in r²SCAN by under 1% on average. No larger cell was tried, and no second code has repeated a film.", "lab_check": "Against seven measured couplings of Zn, Ga and O in crystalline oxides and hydroxides, r²SCAN's median miss was 20%, which misses our bar of 15%, LAK's 20% and HSE06's 18%. r²SCAN's were 20 to 26% too small at three Ga, 43% at the one Zn, and up to 17% too large at three O. With semicore potentials, which we tried afterwards, its median miss was 18%. We found none at In or H, or in a film.", "series": "Quadrupole couplings: added H atoms in amorphous In–Ga–Zn oxide (In:Ga:Zn = 2:3:1)", "cell": {"name": "cell 7, site 93", "atoms_with_no_defect": "In24 Ga36 Zn12 O102", "side_Å": 12.98, "film's_density_g/cm³": 5.81}, "charge": "−1", "hydrogen_is": "H on metal", "atoms_within_4_Å_of_the_defect_or_described_below,_by_their_numbers_in_this_cell,_xyz_in_Å": "H 174: 0.00 0.00 0.00; Zn 69: 0.82 -0.74 -1.22; Ga 29: -1.52 0.00 0.75; O 170: -1.77 1.45 -0.54; O 120: -0.83 -1.50 1.75; O 126: 0.81 1.91 1.60; O 167: 0.17 -2.53 -0.99; O 166: 2.30 0.43 -1.69; Ga 26: -0.88 3.04 -0.34; O 74: -2.01 0.94 2.32; O 73: -3.06 -1.14 0.38; O 93: 0.20 -0.55 -3.28; O 135: 2.25 -0.93 2.36; O 108: 2.65 -2.15 -0.44; Ga 36: -1.51 -3.01 1.01; Zn 70: 0.60 -1.91 2.94; Ga 46: 1.74 3.15 0.58; O 125: 0.75 3.47 -0.90; Ga 54: -0.83 2.36 2.69; O 147: -2.31 -1.81 -2.51; In 23: 2.00 1.07 3.14; Ga 38: 1.36 -3.67 -0.11; Ga 58: -1.28 -3.20 -1.93; Ga 55: 3.47 -1.57 1.08", "about_this_form": ["This form came from a search for H on metal, which usually isn't the lowest at this charge: in r²SCAN a hydroxyl beside a metal–metal bond is often lower."], "nuclei": [{"nucleus": "²H of atom 174", "is": "an H on metal", "neighbours_(and_how_many_O_each_metal_has)": "Zn at 1.65 Å (4 O), Ga at 1.69 Å (4 O); nearest O at 2.35 and 2.46 Å", "C_Q_MHz": {"r²SCAN": 0.088, "LAK": 0.091, "HSE06": 0.091}, "η": {"r²SCAN": 0.14, "LAK": 0.14, "HSE06": 0.14}}, {"nucleus": "¹⁷O of atom 170", "is": "the most changed O within 4 Å", "neighbours_(and_how_many_O_each_metal_has)": "Ga at 1.84 Å (4 O), Ga at 1.95 Å (4 O), In at 2.12 Å (6 O)", "from_the_defect_Å": 2.35, "in_the_perfect_film": "Ga at 1.84 Å (4 O), Ga at 1.88 Å (4 O), In at 2.25 Å (6 O)", "moved_from_there_Å": 0.21, "in_the_perfect_film_in_r²SCAN": {"C_Q_MHz": -5.47, "η": 0.96}, "C_Q_MHz": {"r²SCAN": 6.08, "LAK": 5.7, "HSE06": 6.28}, "η": {"r²SCAN": 0.47, "LAK": 0.51, "HSE06": 0.46}}, {"nucleus": "⁶⁷Zn of atom 69", "is": "the nearest metal to an H on metal", "neighbours": "O at 1.92, 1.95, 2.15 and 2.44 Å; H at 1.65 Å; nearest metal In at 3.03 Å", "from_the_defect_Å": 1.65, "in_the_perfect_film": "O at 1.96, 1.98, 2.07 and 2.12 Å; nearest metal Ga at 3.00 Å", "moved_from_there_Å": 0.91, "in_the_perfect_film_in_r²SCAN": {"C_Q_MHz": 25.2, "η": 0.98}, "C_Q_MHz": {"r²SCAN": 26.5, "LAK": 27.0, "HSE06": 27.5}, "η": {"r²SCAN": 0.94, "LAK": 0.92, "HSE06": 0.92}}], "other_atoms_within_4_Å": {"columns": "the atom (and its neighbours), its distance from the defect in Å, C_Q in MHz in the perfect film in r²SCAN, the same here in r²SCAN, LAK and HSE06, and η here in r²SCAN", "rows": ["Ga 29 (4 O and 1 H, was 4 O) 1.69 -17.9 16.8 16.9 17.1 0.26", "O 120 (Ga2Zn) 2.46 5.87 6.04 5.68 6.19 0.18", "O 126 (InGa2, was InGaZn) 2.62 3.91 4.75 4.46 4.92 0.47", "O 167 (Ga2Zn) 2.72 5.79 4.25 3.99 4.39 0.37", "O 166 (In2Zn) 2.89 4.80 4.92 4.53 5.19 0.35", "Ga 26 (4 O) 3.19 -26.3 -25.9 -25.8 -27.0 0.98", "O 74 (Ga3) 3.21 6.01 6.19 5.79 6.42 0.34", "O 73 (Ga2Zn, was Ga3Zn) 3.29 2.39 3.74 3.54 3.88 0.94", "O 93 (In3Zn, was In3) 3.33 4.15 1.48 1.36 1.61 0.60", "O 135 (In2GaZn) 3.39 2.81 2.85 2.67 2.91 0.89", "O 108 (InGa2Zn) 3.44 2.45 4.95 4.78 5.07 0.46", "Ga 36 (4 O, was 5 O) 3.51 -26.8 -30.1 -30.3 -31.7 0.48", "Zn 70 (4 O, was 5 O) 3.56 11.0 26.1 26.6 26.4 0.56", "Ga 46 (4 O) 3.65 17.4 23.3 23.3 24.3 0.78", "O 125 (Ga2) 3.66 5.36 4.93 4.61 5.12 0.48", "Ga 54 (5 O, was 4 O) 3.67 15.4 -10.5 -10.5 -10.7 0.75", "O 147 (InGaZn) 3.86 5.13 5.19 4.77 5.45 0.57", "In 23 (5 O) 3.87 -130 134 131 141 0.58", "Ga 38 (5 O) 3.91 -20.5 -17.2 -17.4 -17.8 0.93", "Ga 58 (4 O) 3.95 14.9 17.7 17.6 18.2 0.81", "Ga 55 (4 O) 3.96 -25.4 -16.0 -16.0 -16.7 0.69"]}, "run_times": ["r²SCAN ground state, with core levels and field gradients, in VASP, 2 runs (174 to 175 atoms): 598 to 748 s each on 16 vCPUs (AMD EPYC, Intel Xeon).", "LAK ground state, with core levels and field gradients, in VASP (175 atoms): 972 s on 16 vCPUs (AMD EPYC).", "HSE06 ground state, with core levels and field gradients, in VASP (175 atoms): 3,013 s on 16 vCPUs (Intel Xeon)."]}